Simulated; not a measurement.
{"formula": "C6H6N2OS2", "space_group": "P2_1", "property": "orbital make-up of the electronic states", "method": {"name": "r²SCAN+rVV10, with Löwdin's projections of the states", "program": "our DFT code", "known_error": "In our tests on 61 crystals, our DFT code and VASP agreed within 0.05 eV on a centre and 1 point on a share nine times in ten, but another choice of orbitals often changes a share by 10 to 60% of itself, and typically moves a centre by 0.1 eV, or by 0.3 for an early metal's d and 0.7 for a metal's p."}, "notes": ["Our DFT code projects the states on free atoms' orbitals, made orthogonal by Löwdin's method, and our own script averages over energy, so counts and shares are approximate.", "A shell's centre is the mean energy of the middle 80% of its filled states, over all its element's atoms, and its marks are the means around their 10% and 90% points. Its count includes its share of the bonds, so a formally empty shell has one too.", "What a shell has below the lowest energy that is counted, as in the 2s bands of N, O and F, is left out, so its count can be short.", "Energies are from the valence-band top, and states are counted down to −12 eV. A shell may have gaps between its marks, so its centre is a mean and needn't be a level. Weight in a distant band can pull a mark far out, and the centre too.", "The shares of the highest filled and the lowest empty state are means over any states that are degenerate with them. Those within 0.3 eV can differ, since a flatter band nearby can outweigh that state.", "The rest of the states lies in shells that aren't named, such as most elements' outer s, or in no orbital, as between the atoms."], "caution": "The crystal's structure or ground state is in some doubt; see the notes after the results.", "values": {"filled_shells": {"C 2p": {"electrons_per_atom": 2.8, "centre_eV": -4.96, "lower_mark_eV": -9.6, "upper_mark_eV": -1.0}, "H 1s": {"electrons_per_atom": 0.6, "centre_eV": -6.37, "lower_mark_eV": -10.0, "upper_mark_eV": -3.6}, "O 2p": {"electrons_per_atom": 4.7, "centre_eV": -4.25, "lower_mark_eV": -7.7, "upper_mark_eV": -1.6}, "N 2p": {"electrons_per_atom": 3.8, "centre_eV": -5.02, "lower_mark_eV": -8.9, "upper_mark_eV": -1.1}, "S 3p": {"electrons_per_atom": 3.1, "centre_eV": -4.4, "lower_mark_eV": -8.0, "upper_mark_eV": -0.8}}, "shares_within_0.3_eV_of_the_valence_band_top_percent": {"C 2p": 59, "N 2p": 31, "S 3p": 5, "O 2p": 1, "H 1s": 1, "the rest": 3}, "shares_within_0.3_eV_of_the_conduction_band_bottom_percent": {"S 3p": 48, "N 2p": 29, "O 2p": 14, "C 2p": 2, "the rest": 6}, "shares_of_the_highest_filled_state_percent": {"C 2p": 55, "N 2p": 31, "S 3p": 9, "O 2p": 2, "the rest": 3}, "shares_of_the_lowest_empty_state_percent": {"S 3p": 48, "N 2p": 28, "O 2p": 15, "C 2p": 3, "the rest": 6}}, "structure": {"cell": {"a": 9.008, "b": 4.686, "c": 10.003, "beta": 116.41}, "sites": [["C", "2a", 0.0737, 0, 0.2836], ["C", "2a", 0.1101, 0.9271, 0.4289], ["C", "2a", 0.1596, 0.8737, 0.2111], ["C", "2a", 0.2316, 0.7253, 0.5071], ["C", "2a", 0.2817, 0.6679, 0.2909], ["C", "2a", 0.3164, 0.5957, 0.4372], ["H", "2a", 0.0208, 0.6585, 0.7757], ["H", "2a", 0.0427, 0.03, 0.4824], ["H", "2a", 0.0502, 0.1238, 0.0269], ["H", "2a", 0.2049, 0.9112, 0.0277], ["H", "2a", 0.2608, 0.6709, 0.6213], ["H", "2a", 0.4111, 0.4375, 0.4958], ["O", "2a", 0.3157, 0.9185, 0.8849], ["N", "2a", 0.1185, 0.9423, 0.0652], ["N", "2a", 0.4721, 0.2363, 0.7796], ["S", "2a", 0.3322, 0.2005, 0.826], ["S", "2a", 0.3903, 0.4882, 0.207]], "relaxed_in": "r²SCAN+rVV10", "starting_structure": "a measured one from the Crystallography Open Database"}, "ground_state": {"method": "r²SCAN+rVV10", "program": "our DFT code", "energy_above_hull_meV_per_atom": 271, "magnetic_order": "none"}, "notes_on_the_results": {"notes": ["The remaining notes are on the crystal's structure and ground state.", "Its volume ends 6% smaller than in the measured structure from which it began. The calculation leaves out thermal and zero-point expansion.", "In our tests on crystals of molecules, so narrow a gap in r²SCAN+rVV10 was typically 25 to 40% narrower than HSE06's, which may itself be too narrow."]}, "run_times": {"this_property": ["Our DFT code, r²SCAN+rVV10 single point with density of states (34 atoms, 54 k-points, 588-point k-mesh for the density of states): 2.2 min on 16 vCPUs (Intel Xeon)."]}}